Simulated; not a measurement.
{"subject": "A step of wet etching: the Si–Si bond of SiHF–Si on an edge of a ten-atom cage cut from silicon and capped with H, as on a (100) face, attacked in water by peracetic acid, as an oxidant, with 3 further water molecules", "context": "The cluster is a free molecule that stands for one site of silicon, with no lattice to hold it. The etchant is met in mixtures of HF, H₂O₂ and acetic acid. Clusters and etchants are crossed systematically, so this needn't be a workable etch, and one step's rate isn't a film's etch rate.", "cluster_smiles": "F[SiH:1]1[SiH]2[SiH2][SiH]3[SiH2][SiH]([SiH2]2)[SiH2][SiH:2]1[SiH2]3", "etchant_smiles": "[OH:3][O:4]C(C)=O", "numbered_atoms": "1 is the centre, 2 leaves it, and 3 or an atom like it attacks, and parts from 4. Protons on N, O, S and halogens are free to move, so the names are of the starting forms.", "total_charge": 0, "method": {"search": "A learned potential (OrbMol-v2), with a correction for the solvent that we fitted to DFT, searched at random for the complexes, intermediates and saddles, with protons passing directly or by way of the other molecules. It kept only paths on which the named etchant breaks the named bond, though a water may bind the centre too, and which leave the cluster's other bonds whole. So an attack by another of the molecules, on another bond or on a capping group may be faster. Most of that search ran on a quicker network that we taught to copy the potential, which then refined the lowest. All structures are closed shells, so no path by way of radicals, or of the solid's own electrons and holes, was searched.", "structures_and_vibrations": "B3LYP-D4 in PySCF, in a C-PCM continuum of water with SMD's radii (but at least 2 Å for metals), then converged the lowest candidates, followed each saddle downhill to both its ends by relaxations in short steps, and gave the vibrations, by differences of its forces. Its basis is def2-SVP on H to F, and def2-TZVP on heavier atoms without the main groups' f functions, with diffuse functions on N, chalcogens and halogens. Every structure, vibration and energy here is from DFT or beyond. ", "energies": "Final energies are single points by PySCF, in the def2-TZVPD basis with density fitting, in SMD's continuum of water at 25 °C, with SMD18's radii for Br and I and at least 2 Å for each metal. Elements past Kr have def2's scalar-relativistic core potentials, and there is no other relativity, no spin–orbit coupling and no counterpoise correction. The second continuum is C-PCM, with 1.2 times the van der Waals radii (1.32 Å for H, and at least 2.4 Å for metals) and no surface tensions. The values in a vacuum are on the same structures. There most ions with two or more negative charges don't bind their last electrons, which only the basis holds in. CCSD(T) is a composite estimate of its basis limit in a vacuum, with ωB97M-V's solvation energy added: Hartree–Fock in quadruple zeta, MP2's correlation extrapolated from triple and quadruple zeta (both by PySCF), and Psi4's DLPNO-CCSD(T) less its local MP2 in triple zeta, with its normal cut-offs, but for a tight one on pairs and looser ones on triples. The bases are jun-cc-pV(n+d)Z for H, B to F and Al to Cl, cc-pwCVnZ for the d block, and aug-cc-pwCVnZ less its highest diffuse shell for the heavier p block, with core potentials from Cu on. The d block's outer cores and the heavier p block's d shells are correlated, and other cores are frozen. On 14 small reactions of ours, the local approximation was 0.014 eV (0.6% of their mean size) from canonical CCSD(T) on average, and at most 0.04 eV (3%), and bound every complex a little too weakly.", "charges_and_bond_orders": "Charges, Wiberg's bond orders (both in intrinsic atomic orbitals) and frontier levels are ωB97M-V's in SMD. Atoms are numbered by their lines in that point's own structure, and angles are in degrees.", "free_energies": "A free energy adds to each method's energy the zero-point and thermal terms of a rigid rotor and harmonic oscillator, with Grimme's free-rotor entropy for soft modes, at 1 mol/L. Each state is the lowest arrangement that was found for it, with no symmetry number or entropy of conformers, so values are for one bond. Changes of conformer and of hydrogen bonds, the moves of protons away from an intermediate's centre or within the reactants' and products' complexes, and a metal's uptake of water are all taken to be fast.", "barriers_and_rates": "The barrier is the largest rise in free energy along the path, from the separate reactants, their complex, or any intermediate that is reached before that rise's top. B3LYP-D4, with estimated thermal terms, judges which minima off the path are so reached. But where such a minimum seemed deep enough to raise the barrier, and its way in lay within about 30 kJ/mol of that top, ωB97M-V at 25 °C settles it for all methods. Every method's barrier is along the path that is lowest by ωB97M-V, which needn't be its own lowest. Rates are Eyring's, with no tunnelling or recrossing. The continuum is that of pure water at 25 °C at every temperature, which is a rough stand-in for a hot or concentrated bath, and its own entropy is counted in the energy. Bringing molecules together costs a gas's entropy here, so a barrier from the separate reactants probably grows too fast with temperature, by roughly 15 kJ/mol in 100 K, and these rates give no reliable activation energy."}, "known_errors": "These calculations missed their check against measurements, in every method. On 31 measured rates of molecules in water, ωB97M-V's barriers are 13 kJ/mol (17%) off on average, which is over a hundredfold in rate. It orders 49 of 53 clearly different pairs of molecules' rates rightly, but its differences are about as far off as the measured ones are large. Against 19 etch rates of Si, Ge and their compounds, each taken as one site's barrier, it's 27 kJ/mol (30%) off, and orders only 16 of 21 clear pairs rightly, so it doesn't predict selectivities. Its 22 activation energies are 30 kJ/mol (51%) too low on average. No molecule tested an oxidation, fluoride's attack on Si, or any bond of Si or Ge but Si–O, and nothing tested HfO₂, ZrO₂, a low-k film or any III–V compound but AlN. For Si–Si and Si–H bonds, ωB97M-V's barriers are 4 kJ/mol (5%) off on average against five etch rates of silicon, in baths with no oxidant. In our oxidations by peroxides, ωB97M-V is on average 14 kJ/mol (about 12% of the barrier) above CCSD(T) at 100 highest saddles whose O–O is over 1.7 Å, by up to 49, but on average level with it at 292 shorter ones. So a barrier with a long O–O is probably too high, and its choice between two mechanisms with unlike O–O lengths is unreliable. The products' complex is the lowest oxidised form that was found, which may lie further steps beyond the last saddle. In our own tests, three new searches in place of the one, with an earlier and less thorough way of following them up, moved 102 barriers by 4 kJ/mol (6%) on average, 13 of them by over 10, and by at most 26. Converging and vibrating the structures again in a triple-zeta basis on every atom moved 21 smaller cases' barriers by 1.2 kJ/mol (1.4%) on average, and by at most 4. The forces leave out the grid's response. Adding it, on a finer grid, moved 34 structures' free energies by 0.3 kJ/mol on average (0.4% of a typical barrier), and by at most 3.", "separate_reactants": {"about": "The zero of every level is the cluster alone at 1 mol/L, and the etchant together with its waters at 1 mol/L, each in the continuum.", "cluster": {"centre": "Si2", "centre's_charge": 0.78, "centre's_neighbours": [{"atoms": "Si2–Si10", "group": "SiH(Si)(Si), which leaves", "length_ang": 2.346, "bond_order": 0.96, "charge": -0.01}, {"atoms": "Si2–F1", "group": "F", "length_ang": 1.648, "bond_order": 0.6, "charge": -0.59, "hydrogen_bonds_accepted": 0, "angle_from_the_leaving_atom": 109}, {"atoms": "Si2–Si3", "group": "SiH(Si)(Si)", "length_ang": 2.346, "bond_order": 0.96, "charge": -0.01, "angle_from_the_leaving_atom": 111}, {"atoms": "Si2–H12", "group": "H", "length_ang": 1.487, "bond_order": 0.92, "charge": -0.13, "angle_from_the_leaving_atom": 111}], "highest_filled_eV": -9.369, "lowest_empty_eV": 0.244}, "etchant_with_its_waters": {"molecules": "C₂H₄O₃ + 3 H₂O", "highest_filled_eV": -11.032}}, "mechanism": "oxidation in several steps", "lowest_path_found": [{"point": "the reactants' complex", "molecules": "Si₁₀H₁₅F + C₂H₄O₃ + 3 H₂O", "free_energy_at_25_C_kJ_per_mol": {"ωB97M-V": 19.5, "PBE0-D3(BJ)": 27.0, "r²SCAN-D4": 23.9, "LC-ωPBE-D3(BJ)": 21.5, "ωB97M-V in C-PCM": 26.4}, "energy_without_thermal_terms_by_ωB97M-V_kJ_per_mol": -39.2, "centre": "Si2", "centre's_charge": 0.77, "centre's_neighbours": [{"atoms": "Si2–Si10", "group": "SiH(Si)(Si), which leaves", "length_ang": 2.349, "bond_order": 0.96, "charge": -0.01}, {"atoms": "Si2–F1", "group": "F", "length_ang": 1.661, "bond_order": 0.57, "charge": -0.6, "hydrogen_bonds_accepted": 0, "angle_from_the_leaving_atom": 104}, {"atoms": "Si2–Si3", "group": "SiH(Si)(Si)", "length_ang": 2.35, "bond_order": 0.96, "charge": 0.0, "angle_from_the_leaving_atom": 112}, {"atoms": "Si2–H20", "group": "H", "length_ang": 1.479, "bond_order": 0.93, "charge": -0.12, "angle_from_the_leaving_atom": 116}]}, {"point": "saddle 1", "what": "Between the two ends of its descents, Si2–O12 forms and H35 moves from O12 to O17.", "unstable_mode_per_cm": "446i", "that_mode_mostly_changes": ["O12–H35", "O17–H35"], "free_energy_at_25_C_kJ_per_mol": {"ωB97M-V": 29.0, "PBE0-D3(BJ)": 35.7, "r²SCAN-D4": 26.8, "LC-ωPBE-D3(BJ)": 30.9, "ωB97M-V in C-PCM": 43.7}, "energy_without_thermal_terms_by_ωB97M-V_kJ_per_mol": -22.3, "note": "By ωB97M-V, with the thermal terms, it lies under a neighbouring minimum, and so is no barrier from that side.", "centre": "Si2", "centre's_charge": 0.77, "centre's_neighbours": [{"atoms": "Si2–Si10", "group": "SiH(Si)(Si), which leaves", "length_ang": 2.356, "bond_order": 0.94, "charge": -0.0}, {"atoms": "Si2–F1", "group": "F", "length_ang": 1.705, "bond_order": 0.49, "charge": -0.64, "hydrogen_bonds_accepted": 0, "angle_from_the_leaving_atom": 98}, {"atoms": "Si2–Si3", "group": "SiH(Si)(Si)", "length_ang": 2.35, "bond_order": 0.95, "charge": 0.01, "angle_from_the_leaving_atom": 112}, {"atoms": "Si2–O12", "group": "O(O)", "length_ang": 2.243, "bond_order": 0.23, "charge": -0.45, "hydrogen_bonds_accepted": 1, "angle_from_the_leaving_atom": 82}, {"atoms": "Si2–H20", "group": "H", "length_ang": 1.48, "bond_order": 0.92, "charge": -0.14, "angle_from_the_leaving_atom": 122}], "other_changing_bonds": [{"atoms": "O12–H35", "length_ang": 1.251, "bond_order": 0.39}, {"atoms": "O17–H35", "length_ang": 1.171, "bond_order": 0.46}]}, {"point": "intermediate 1", "what": "an adduct", "molecules": "Si₁₀C₂H₁₈O₃F⁻ + H₃O⁺ + 2 H₂O", "free_energy_at_25_C_kJ_per_mol": {"ωB97M-V": 31.4, "PBE0-D3(BJ)": 38.6, "r²SCAN-D4": 28.4, "LC-ωPBE-D3(BJ)": 35.2, "ωB97M-V in C-PCM": 53.0}, "energy_without_thermal_terms_by_ωB97M-V_kJ_per_mol": -27.1, "centre": "Si2", "centre's_charge": 0.8, "centre's_neighbours": [{"atoms": "Si2–Si10", "group": "SiH(Si)(Si), which leaves", "length_ang": 2.366, "bond_order": 0.91, "charge": -0.01}, {"atoms": "Si2–F1", "group": "F", "length_ang": 1.741, "bond_order": 0.44, "charge": -0.66, "hydrogen_bonds_accepted": 0, "angle_from_the_leaving_atom": 94}, {"atoms": "Si2–Si3", "group": "SiH(Si)(Si)", "length_ang": 2.354, "bond_order": 0.94, "charge": 0.0, "angle_from_the_leaving_atom": 112}, {"atoms": "Si2–O12", "group": "O(O)", "length_ang": 1.993, "bond_order": 0.36, "charge": -0.49, "hydrogen_bonds_accepted": 1, "angle_from_the_leaving_atom": 82}, {"atoms": "Si2–H20", "group": "H", "length_ang": 1.485, "bond_order": 0.91, "charge": -0.16, "angle_from_the_leaving_atom": 125}]}, {"point": "saddle 2", "what": "Between the two ends of its descents, Si10–O12 forms, Si2–Si10 breaks, O12–O13 breaks, H39 moves from O17 to O19 and H43 moves from O19 to O16.", "unstable_mode_per_cm": "479i", "that_mode_mostly_changes": ["O12–O13", "Si10–O12"], "free_energy_at_25_C_kJ_per_mol": {"ωB97M-V": 66.3, "PBE0-D3(BJ)": 60.5, "r²SCAN-D4": 27.9, "LC-ωPBE-D3(BJ)": 86.8, "ωB97M-V in C-PCM": 86.8}, "energy_without_thermal_terms_by_ωB97M-V_kJ_per_mol": 8.6, "centre": "Si2", "centre's_charge": 0.9, "centre's_neighbours": [{"atoms": "Si2–Si10", "group": "SiH(Si)(Si), which leaves", "length_ang": 2.45, "bond_order": 0.72, "charge": 0.03}, {"atoms": "Si2–F1", "group": "F", "length_ang": 1.73, "bond_order": 0.45, "charge": -0.65, "hydrogen_bonds_accepted": 0, "angle_from_the_leaving_atom": 90}, {"atoms": "Si2–Si3", "group": "SiH(Si)(Si)", "length_ang": 2.355, "bond_order": 0.93, "charge": -0.01, "angle_from_the_leaving_atom": 110}, {"atoms": "Si2–O12", "group": "O(O)", "length_ang": 1.8, "bond_order": 0.52, "charge": -0.53, "hydrogen_bonds_accepted": 1, "angle_from_the_leaving_atom": 72}, {"atoms": "Si2–H20", "group": "H", "length_ang": 1.489, "bond_order": 0.89, "charge": -0.17, "angle_from_the_leaving_atom": 132}], "other_changing_bonds": [{"atoms": "Si10–O12", "length_ang": 2.556, "bond_order": 0.15}, {"atoms": "O12–O13", "length_ang": 1.655, "bond_order": 0.72}, {"atoms": "O17–H39", "length_ang": 1.033, "bond_order": 0.64}, {"atoms": "O19–H39", "length_ang": 1.523, "bond_order": 0.19}], "other_imaginary_modes_counted_as_real_per_cm": ["124i"]}, {"point": "the products' complex", "molecules": "Si₁₀H₁₅OF + C₂H₄O₂ + 3 H₂O", "free_energy_at_25_C_kJ_per_mol": {"ωB97M-V": -484.4, "PBE0-D3(BJ)": -458.0, "r²SCAN-D4": -465.7, "LC-ωPBE-D3(BJ)": -475.9, "ωB97M-V in C-PCM": -476.9}, "energy_without_thermal_terms_by_ωB97M-V_kJ_per_mol": -543.8, "centre": "Si2", "centre's_charge": 1.28, "centre's_neighbours": [{"atoms": "Si2–Si10", "group": "SiH(O)(Si)(Si), which leaves", "length_ang": 3.193, "bond_order": 0, "charge": 0.68}, {"atoms": "Si2–F1", "group": "F", "length_ang": 1.643, "bond_order": 0.6, "charge": -0.57, "hydrogen_bonds_accepted": 1}, {"atoms": "Si2–Si3", "group": "SiH(Si)(Si)", "length_ang": 2.338, "bond_order": 0.93, "charge": -0.04}, {"atoms": "Si2–O12", "group": "O(Si)", "length_ang": 1.624, "bond_order": 0.77, "charge": -0.99, "hydrogen_bonds_accepted": 0}, {"atoms": "Si2–H20", "group": "H", "length_ang": 1.475, "bond_order": 0.89, "charge": -0.16}]}], "barrier": {"at_25_C_kJ_per_mol": {"ωB97M-V": 66.3, "PBE0-D3(BJ)": 60.5, "r²SCAN-D4": 28.4, "LC-ωPBE-D3(BJ)": 86.8, "ωB97M-V in C-PCM": 86.8}, "range_over_the_methods_kJ_per_mol": 58.4, "that_range_as_percent_of_ωB97M-V's_barrier": 88, "by_ωB97M-V_it_runs": "from the separate reactants to saddle 2", "its_parts_by_ωB97M-V_kJ_per_mol": {"energy_in_a_vacuum": 50.4, "the_continuum": -41.7, "zero_point_energy": 1.0, "thermal_enthalpy": 1.0, "minus_T_times_entropy": 55.7}, "the_same_rise_by_the_structures'_B3LYP-D4_kJ_per_mol": 59.4}, "rates": [{"celsius": 25, "barrier_by_ωB97M-V_kJ_per_mol": 66.3, "log10_of_the_rate_per_second_with_1_mol_per_L_of_etchant": {"ωB97M-V": 1.2, "PBE0-D3(BJ)": 2.2, "r²SCAN-D4": 7.8, "LC-ωPBE-D3(BJ)": -2.4, "ωB97M-V in C-PCM": -2.4}, "log10_of_the_dilute_rate_constant_from_the_separate_reactants_by_ωB97M-V_L_per_mol_s": 1.2}, {"celsius": 80, "barrier_by_ωB97M-V_kJ_per_mol": 77.0, "log10_of_the_rate_per_second_with_1_mol_per_L_of_etchant": {"ωB97M-V": 1.5, "PBE0-D3(BJ)": 2.3, "r²SCAN-D4": 7.2, "LC-ωPBE-D3(BJ)": -1.5, "ωB97M-V in C-PCM": -1.6}}], "net_reaction": {"about": "That bond's reaction with the neutral reagent, between separate molecules in the continuum with no explicit water, each at 1 mol/L but for water, which is pure. The path's own products may differ from these, as by taking up water. Against eight measured equilibria, ωB97M-V's net reactions are 28 kJ/mol (109%) too favourable for the four in which HF replaces a borate's OH, and 6 (47%) off on average for the rest.", "smiles": "CC(=O)OO + F[SiH]1[SiH]2[SiH2][SiH]3[SiH2][SiH]([SiH2]2)[SiH2][SiH]1[SiH2]3 >> CC(=O)O + F[SiH]1O[SiH]2[SiH2][SiH]3[SiH2][SiH]([SiH2]2)[SiH2][SiH]1[SiH2]3", "free_energy_at_25_C_kJ_per_mol": {"ωB97M-V": -503.6, "PBE0-D3(BJ)": -475.2, "r²SCAN-D4": -483.5, "LC-ωPBE-D3(BJ)": -493.2, "CCSD(T)": -506.6, "ωB97M-V in C-PCM": -503.8}, "energy_without_thermal_terms_by_ωB97M-V_kJ_per_mol": -509.7}, "other_saddles_or_held_points": {"about": "These are the structures' own B3LYP-D4 energies, with no thermal terms, above the reactants' complex. None is on the paths above.", "list": [{"between": ["the reactants' complex", "the products' complex"], "is_a_saddle": true, "energy_kJ_per_mol": 63.8, "changing_bonds_ang": ["Si–Si 2.46", "Si–O 2.02", "Si–O 2.55", "O–O 1.69", "O–H 1.07", "O–H 1.43"]}]}, "starts_in_the_search": 8086, "doubts": ["Some of these results are doubtful; see the notes after them."], "series": ["A bond on an edge of a ten-atom cage cut from silicon and capped with H, as on a (100) face, in which what changes is the centre's groups", "SiHF–Si on an edge of a ten-atom cage cut from silicon and capped with H, as on a (100) face with each etchant"], "structures_ang": {"the separate cluster": ["F -0.754 -3.280 1.879", "Si 0.058 -1.846 1.924", "Si 1.551 -1.776 0.116", "Si 2.694 0.276 0.204", "Si 1.166 2.051 0.071", "Si -0.038 1.891 -1.937", "Si -1.201 -0.147 -2.011", "Si 0.331 -1.922 -1.885", "Si -2.692 -0.261 -0.201", "Si -1.504 -0.098 1.818", "Si -0.322 1.932 1.881", "H 0.779 -1.851 3.225", "H 2.516 -2.908 0.225", "H 3.473 0.363 1.470", "H 3.652 0.344 -0.934", "H 1.904 3.347 0.119", "H -1.000 3.023 -2.037", "H 0.899 1.978 -3.092", "H -1.965 -0.242 -3.289", "H -0.391 -3.223 -1.938", "H 1.267 -1.865 -3.041", "H -3.677 0.852 -0.287", "H -3.442 -1.546 -0.240", "H -2.432 -0.191 2.981", "H -1.295 3.058 1.814", "H 0.423 2.041 3.166"], "the reactants' complex": ["F -3.394 2.084 -0.166", "Si -1.934 1.390 0.216", "Si -0.554 1.933 -1.607", "Si 1.354 0.590 -1.838", "Si 0.758 -1.677 -1.762", "Si -0.589 -2.090 -3.642", "Si -2.518 -0.753 -3.536", "Si -1.894 1.513 -3.494", "Si -3.719 -1.325 -1.598", "Si -2.395 -0.911 0.300", "Si -0.480 -2.252 0.144", "O 0.700 0.609 1.363", "O 1.106 1.971 1.505", "C 2.420 2.118 1.780", "C 2.792 3.568 1.770", "O 3.176 1.190 1.982", "O -0.175 -0.010 3.707", "O 1.511 -2.040 4.282", "O 3.154 -1.592 2.134", "H -1.601 2.025 1.510", "H -0.184 3.377 -1.564", "H 1.902 0.856 -3.200", "H 2.422 0.928 -0.866", "H 1.986 -2.522 -1.834", "H -0.979 -3.527 -3.688", "H 0.170 -1.783 -4.886", "H -3.368 -1.010 -4.736", "H -3.112 2.369 -3.471", "H -1.138 1.831 -4.737", "H -4.981 -0.538 -1.527", "H -4.085 -2.768 -1.657", "H -3.162 -1.235 1.539", "H -0.925 -3.667 0.002", "H 0.343 -2.164 1.377", "H 0.349 0.381 2.296", "H 3.531 3.755 2.561", "H 3.261 3.784 0.795", "H 1.915 4.216 1.893", "H 0.372 -0.798 3.969", "H 2.776 -1.993 1.337", "H 2.114 -1.957 3.500", "H 1.108 -2.918 4.199", "H 3.054 -0.624 2.001", "H -1.087 -0.334 3.644"], "saddle 1": ["F -3.249 1.447 -0.264", "Si -1.694 0.968 0.248", "Si -0.477 1.845 -1.561", "Si 1.509 0.684 -2.005", "Si 1.076 -1.612 -2.211", "Si -0.330 -1.886 -4.073", "Si -2.344 -0.730 -3.719", "Si -1.856 1.553 -3.441", "Si -3.384 -1.648 -1.823", "Si -2.010 -1.359 0.061", "Si -0.020 -2.534 -0.351", "O 0.271 0.320 1.113", "O 0.989 1.515 1.463", "C 2.287 1.310 1.755", "C 2.978 2.613 2.015", "O 2.811 0.212 1.779", "O -0.159 -0.623 3.301", "O 2.103 -1.989 3.396", "O 0.240 1.530 4.792", "H -1.736 1.670 1.549", "H -0.192 3.300 -1.384", "H 2.044 1.154 -3.316", "H 2.564 0.951 -0.994", "H 2.354 -2.345 -2.452", "H -0.612 -3.333 -4.292", "H 0.344 -1.367 -5.297", "H -3.230 -0.912 -4.907", "H -3.120 2.331 -3.309", "H -1.167 2.034 -4.673", "H -4.716 -1.018 -1.607", "H -3.613 -3.100 -2.072", "H -2.696 -1.918 1.264", "H -0.368 -3.944 -0.692", "H 0.871 -2.580 0.836", "H 0.026 -0.183 2.231", "H 3.606 2.839 1.138", "H 2.266 3.434 2.168", "H 3.634 2.500 2.889", "H -0.053 0.155 3.925", "H -0.539 1.871 5.261", "H 2.012 -2.814 2.893", "H 2.477 -1.347 2.758", "H 0.470 2.227 4.156", "H 0.633 -1.221 3.454"], "intermediate 1": ["F -3.182 1.394 -0.278", "Si -1.587 0.974 0.279", "Si -0.485 1.876 -1.596", "Si 1.508 0.738 -2.075", "Si 1.100 -1.568 -2.254", "Si -0.336 -1.864 -4.090", "Si -2.358 -0.731 -3.707", "Si -1.893 1.558 -3.447", "Si -3.353 -1.656 -1.790", "Si -1.948 -1.355 0.066", "Si 0.043 -2.514 -0.382", "O 0.141 0.368 1.065", "O 0.928 1.528 1.432", "C 2.212 1.248 1.702", "C 2.962 2.495 2.062", "O 2.688 0.128 1.657", "O -0.155 -0.605 3.399", "O 2.050 -1.920 3.467", "O 0.275 1.557 4.743", "H -1.758 1.759 1.528", "H -0.201 3.337 -1.455", "H 2.032 1.194 -3.396", "H 2.574 1.018 -1.078", "H 2.382 -2.285 -2.523", "H -0.603 -3.315 -4.303", "H 0.309 -1.343 -5.329", "H -3.260 -0.933 -4.881", "H -3.165 2.320 -3.303", "H -1.238 2.037 -4.700", "H -4.691 -1.045 -1.555", "H -3.573 -3.111 -2.040", "H -2.604 -1.936 1.276", "H -0.271 -3.931 -0.731", "H 0.955 -2.553 0.791", "H -0.094 -0.257 2.426", "H 3.798 2.610 1.356", "H 2.324 3.387 2.036", "H 3.384 2.364 3.071", "H -0.021 0.222 3.982", "H -0.517 1.936 5.158", "H 1.956 -2.791 3.048", "H 2.449 -1.348 2.779", "H 0.546 2.211 4.077", "H 0.676 -1.194 3.512"], "saddle 2": ["F -2.828 1.745 -0.048", "Si -1.163 1.484 0.346", "Si -0.281 2.070 -1.757", "Si 1.577 0.759 -2.333", "Si 1.038 -1.526 -2.296", "Si -0.664 -1.868 -3.879", "Si -2.552 -0.596 -3.301", "Si -1.946 1.672 -3.361", "Si -3.267 -1.272 -1.168", "Si -1.565 -0.932 0.423", "Si 0.214 -2.298 -0.237", "O 0.297 0.703 1.050", "O 1.511 1.804 1.278", "C 2.708 1.266 1.331", "C 3.793 2.316 1.369", "O 2.944 0.061 1.328", "O 0.299 0.164 3.613", "O -1.898 -0.712 4.618", "O 2.177 -1.541 3.441", "H -1.208 2.535 1.399", "H 0.111 3.512 -1.814", "H 1.993 1.087 -3.729", "H 2.748 1.043 -1.463", "H 2.237 -2.326 -2.690", "H -1.022 -3.314 -3.935", "H -0.188 -1.472 -5.235", "H -3.641 -0.859 -4.289", "H -3.140 2.529 -3.116", "H -1.455 1.985 -4.734", "H -4.528 -0.583 -0.784", "H -3.566 -2.734 -1.235", "H -2.072 -1.356 1.760", "H -0.279 -3.690 -0.459", "H 1.283 -2.371 0.790", "H 0.197 0.389 2.630", "H 4.256 2.345 0.369", "H 3.403 3.311 1.614", "H 4.558 2.010 2.097", "H 1.011 -0.583 3.640", "H 1.850 -2.409 3.153", "H -2.390 -0.012 5.079", "H -2.501 -1.029 3.925", "H 2.537 -1.121 2.627", "H -0.587 -0.185 3.985"], "the products' complex": ["F 1.267 -1.707 2.280", "Si 1.168 -1.564 0.647", "Si -0.321 -3.168 -0.175", "Si -0.906 -2.545 -2.366", "Si -2.393 -0.727 -2.454", "Si -4.227 -1.114 -1.042", "Si -3.481 -1.379 1.168", "Si -2.178 -3.328 1.251", "Si -2.281 0.518 1.860", "Si -0.555 1.110 0.372", "Si -1.394 1.298 -1.812", "O 0.630 -0.058 0.362", "O 2.265 2.479 -1.296", "C 2.860 1.401 -1.330", "C 2.791 0.480 -2.514", "O 3.584 0.945 -0.330", "O 1.588 0.904 3.539", "O 2.205 4.378 0.688", "O 3.399 2.217 1.914", "H 2.560 -1.688 0.171", "H 0.407 -4.469 -0.210", "H -1.556 -3.713 -3.022", "H 0.335 -2.227 -3.124", "H -2.870 -0.605 -3.863", "H -5.170 0.035 -1.131", "H -4.955 -2.342 -1.466", "H -4.652 -1.561 2.075", "H -3.013 -4.483 0.820", "H -1.704 -3.591 2.637", "H -3.224 1.672 1.918", "H -1.732 0.299 3.227", "H 0.064 2.376 0.833", "H -2.439 2.361 -1.824", "H -0.325 1.679 -2.773", "H 3.498 1.501 0.527", "H 3.691 -0.144 -2.592", "H 1.923 -0.185 -2.370", "H 2.629 1.054 -3.434", "H 1.489 -0.036 3.310", "H 1.852 0.906 4.472", "H 2.182 3.727 -0.054", "H 1.278 4.490 0.948", "H 2.757 1.742 2.494", "H 2.956 3.063 1.667"]}, "notes_on_the_results": {"doubts": ["For saddle 2: a further imaginary mode of 124i cm⁻¹ remained, though it was pushed along that mode and relaxed again."]}, "run_times": ["search by a learned potential (OrbMol-v2) plus a model of solvation (44 atoms): 949 s on 32 vCPUs (Intel Xeon).", "convergence of saddles, with the descents to their ends, by B3LYP-D4 in C-PCM water, in PySCF, 4 runs (44 atoms): 3,590 to 13,481 s each on 32 vCPUs (AMD EPYC, Intel Xeon).", "relaxation of the lowest candidates by B3LYP-D4 in C-PCM water, in PySCF, 4 runs (44 atoms): 699 to 3,880 s each on 32 vCPUs (AMD EPYC, Intel Xeon).", "vibrations by B3LYP-D4 in C-PCM water, in PySCF, 17 runs (26 to 44 atoms): 704 to 2,594 s each on 32 vCPUs (AMD EPYC, Intel Xeon).", "def2-TZVPD single points in PySCF, in four functionals in SMD water, and in ωB97M-V also in C-PCM and a vacuum, 7 runs (44 atoms): 1,221 to 2,398 s each on 16 vCPUs (AMD EPYC, Intel Xeon).", "search by a learned potential (OrbMol-v2) plus a model of solvation, 3 runs (18 to 27 atoms): 46 to 634 s each on 16 vCPUs (AMD EPYC).", "relaxation of the lowest candidates by B3LYP-D4 in C-PCM water, in PySCF, 2 runs (26 to 27 atoms): 101 to 117 s each on 16 vCPUs (AMD EPYC, Intel Xeon).", "relaxation of the lowest candidates by B3LYP-D4 in C-PCM water, in PySCF, 3 runs (8 to 18 atoms): 30 to 246 s each on 4 vCPUs (AMD EPYC).", "vibrations by B3LYP-D4 in C-PCM water, in PySCF (18 atoms): 214 s on 16 vCPUs (AMD EPYC).", "search by a learned potential (OrbMol-v2) plus a model of solvation, 2 runs (8 to 9 atoms): 22 to 279 s each on 4 vCPUs (AMD EPYC).", "vibrations by B3LYP-D4 in C-PCM water, in PySCF, 2 runs (8 to 9 atoms): 50 to 58 s each on 4 vCPUs (AMD EPYC).", "def2-TZVPD single points in PySCF, in four functionals in SMD water, and in ωB97M-V also in C-PCM and a vacuum, 2 runs (26 to 27 atoms): 558 to 660 s each on 8 vCPUs (AMD EPYC, Intel Xeon).", "def2-TZVPD single points in PySCF, in four functionals in SMD water, and in ωB97M-V also in C-PCM and a vacuum, 3 runs (8 to 18 atoms): 44 to 325 s each on 4 vCPUs (AMD EPYC)."]}